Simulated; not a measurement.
{"formula": "TaVNi", "space_group": "Imma", "property": "electric field gradients and quadrupole couplings", "method": {"name": "r²SCAN", "program": "our DFT code", "known_error": "In our tests on 74 crystals, none a known magnet or with a U, 83 quadrupole couplings lay typically 10% from the measured ones, but small ones can be far off, and in four salts with nearly degenerate d orbitals Fe's Mössbauer splittings were mostly 1.6 to 3 times too large."}, "notes": ["The gradients are for atoms at rest. Vzz is the tensor's principal value of largest size. A coupling is the size of eQVzz/h, for the isotope's tabulated quadrupole moment Q (Stone, IAEA, INDC(NDS)-0833, 2021).", "Spin–orbit coupling is left out, which can move the gradients at and beside Ta. In our tests it moved some heavy elements' by next to nothing, and Bi's in Bi₂Se₃ by over half.", "The gradient at Ni is less sure than the known error says. In our repeats of gradients over 0.3 × 10²¹ V/m² that passed our other checks, our DFT code's and VASP's sizes differed by over a quarter at 17 of 48 sites of Ni and 12 of 44 of Ir, against 4% of all others.", "The gradients are those of the magnetic state, whose order, uneven filling of the orbitals or slight distortion can give a site a gradient or an asymmetry that the structure's symmetry forbids. Where it makes a site's atoms differ, the largest is given. An NQR line leaves out the hyperfine field of that order, which would split it."], "caution": "Some of these results are doubtful; see the notes after them.", "structure": {"cell": {"a": 4.777, "b": 4.956, "c": 6.988}, "sites": [["Ta", "4e", 0, 0.25, 0.6225], ["V", "4c", 0.25, 0.25, 0.25], ["Ni", "4a", 0, 0, 0]], "relaxed_in": "r²SCAN", "starting_structure": "a calculated one from the Alexandria database"}, "values": {"sites": {"Ta": {"Vzz_1e21_V_per_m2": -1.38, "asymmetry": 0.9, "isotope": "181Ta", "quadrupole_coupling_size_MHz": 106, "highest_NQR_line_MHz": 20.7}, "V": {"Vzz_1e21_V_per_m2": 2.33, "asymmetry": 0.56, "Vzz_axis": "towards a neighbouring V", "isotope": "51V", "quadrupole_coupling_size_MHz": 2.93, "highest_NQR_line_MHz": 0.607}, "Ni": {"Vzz_1e21_V_per_m2": -3.06, "asymmetry": 0.43, "isotope": "61Ni", "quadrupole_coupling_size_MHz": 12.0, "highest_NQR_line_MHz": 6.18}}}, "ground_state": {"method": "r²SCAN", "program": "our DFT code", "energy_above_hull_meV_per_atom": 50, "magnetic_order": "ferromagnetic"}, "notes_on_the_results": {"notes": ["By Löwdin's projections, V's d orbitals hold 4.04 electrons, and dxy + dx²−y² − (dxz + dyz)/2 − dz² is −0.25, with z along the axis of Vzz. These counts move charge from anions to cations, so they compare only between sites with like neighbours, and to about 0.03 electron. A positive imbalance makes Vzz more positive, but uneven p orbitals, which aren't counted, often outweigh it.", "At Ta and Ni, a coarser mesh of k-points may change the gradient by up to a quarter, or by 0.04 × 10²¹ V/m² where it is small.", "Where the asymmetry is near 1, Vzz's sign and axis say little.", "The remaining notes are on the crystal's structure and ground state.", "Another structure of this formula, one from the Materials Project in space group Amm2, lies 38 meV per atom below the crystal.", "DFT often gives a metal weak moments that the real one lacks, so this one's may not be real."]}, "run_times": {"this_property": ["Our DFT code, r²SCAN single point with electric field gradients, 2 runs (6 atoms, spin-polarised): 86 s (13×13×13 k-mesh) and 3.0 min (4,608 k-points) on 16 vCPUs (Intel Xeon).", "Our DFT code, r²SCAN single point (6 atoms, 1,152 k-points, spin-polarised): 2.9 min on 4 vCPUs (Intel Xeon).", "Together these used 82 vCPU-minutes."]}}